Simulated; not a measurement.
{"formula": "Sr3Pd2Ge4", "space_group": "C2/m", "property": "Bader charges", "method": {"name": "r²SCAN, with Bader's analysis of the density", "program": "our DFT code", "known_error": "In our tests on over 100 crystals, our DFT code's and VASP's mean charges of an element differed by 0.01 e in the median, and by about 0.3 e at most, in perchlorates, where our DFT code's match a calculation with all the electrons."}, "notes": ["Sites are numbered by element in the order of the structure's list, and are given only where an element's atoms differ by 0.05 e or more.", "A Bader charge is not an oxidation state: in a salt it's usually smaller, and in an alloy it also counts how the atoms share the space.", "Our own script averages the atoms' charges, and gives any maximum of the density on a bond between two like atoms of a non-metal or metalloid to those atoms.", "Electrons between the atoms, as in an electride, count as an atom's unless the density has a maximum there."], "structure": {"cell": {"a": 12.093, "b": 4.137, "c": 8.94, "beta": 97.69}, "sites": [["Sr", "2a", 0, 0, 0], ["Sr", "4i", 0.3306, 0, 0.3343], ["Pd", "4i", 0.3913, 0, 0.7221], ["Ge", "4i", 0.0524, 0, 0.389], ["Ge", "4i", 0.2813, 0, 0.9372]], "relaxed_in": "r²SCAN", "starting_structure": "a calculated one from the Alexandria database"}, "values": {"mean_charges_e": {"Sr": 1.42, "Pd": -0.94, "Ge": -0.59}, "charges_of_unlike_sites_e": {"Ge1": -0.52, "Ge2": -0.67}, "mean_basin_volumes_Å3": {"Sr": 19.9, "Pd": 27.4, "Ge": 26.8}}, "ground_state": {"method": "r²SCAN", "program": "our DFT code", "energy_above_hull_meV_per_atom": 16, "magnetic_order": "none"}, "run_times": {"this_property": ["Our DFT code, r²SCAN single point with Bader charges (9 atoms, 432 k-points): 16 s on 16 vCPUs (AMD EPYC)."]}}